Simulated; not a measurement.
{"formula": "Sr2MnPd4As3", "space_group": "P-4m2", "property": "altermagnetism and spin splitting", "method": {"name": "r²SCAN", "program": "dft", "known_error": "Its classing of a given order agreed with a second analysis for all 137 antiferromagnets in our tests, so it is as sure as the calculated order and structure."}, "notes": ["In the calculated order, spins are opposed in all of the Mn–Mn pairs at 4.35 Å and in none at 6.16 Å. The real crystal's pattern can be another.", "The remaining notes are on the crystal's structure and ground state.", "r²SCAN can give a metal moments that are too large, or that the real one lacks, and can choose the wrong order."], "structure": {"cell": {"a": 4.354, "c": 10.467}, "sites": [["Sr", "2g", 0, 0.5, 0.2577], ["Mn", "1a", 0, 0, 0], ["Pd", "1c", 0.5, 0.5, 0.5], ["Pd", "1d", 0, 0, 0.5], ["Pd", "2g", 0, 0.5, 0.8692], ["As", "1b", 0.5, 0.5, 0], ["As", "2g", 0, 0.5, 0.6303]], "relaxed_in": "r²SCAN", "starting_structure": "a calculated one from the Alexandria database"}, "values": {"is_altermagnet": false, "largest_spin_moment_within_a_sphere_μB": 4.14}, "ground_state": {"method": "r²SCAN", "program": "dft", "energy_above_hull_meV_per_atom": 84, "magnetic_order": "antiferromagnetic"}, "notes_on_the_results": {"notes": ["It isn't an altermagnet, since a translation takes one spin's atoms to the other's, which makes the two spins' bands the same at every k-point. None of the orders that were searched is one."]}}